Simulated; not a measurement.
{"formula": "Zn4Se3S", "space_group": "P-43m", "property": "lattice thermal conductivity", "of": {"temperature_K": 600}, "method": {"name": "the phonons' Boltzmann equation with three-phonon, four-phonon and isotope scattering, and wave-like tunnelling between branches, on forces from r²SCAN", "program": "The DFT code, phono3py 4.13 and FourPhonon 1.3, with our own scripts for the force constants", "known_error": "In our test of r²SCAN near 300 K on 44 crystals that are bonded in three dimensions, it lay typically 13% above single crystals' measured values and 50% above polycrystals', and one in ten was off by a factor of 2."}, "notes": ["The conductivity is the ordered model's. Scattering by disorder is left out, so the disordered alloy's may be several times lower, above all where it mixes unlike masses.", "The conductivity is a mean over directions, for the perfect lattice as it is at 0 K, whether or not that survives to this temperature.", "The force constants were fitted to the forces in 78 randomly displaced supercells, with Born charges found by perturbation theory with r²SCAN.", "The strongest bonds set the cubic forces' share, which says little of a loosely held atom.", "The carriers' medians are weighted by the heat that each mode carries, and that of the free path needn't be the product of the other two. These medians follow whichever modes still carry the heat, so more scattering can raise them.", "Branches are counted from the lowest at each wavevector.", "The phonons' mesh has 1,331 wavevectors, and a listed mode's share of the heat is that of all its equivalent wavevectors together. The modes nearest Γ also stand for the longer waves that the mesh misses, so their shares, and those of the lowest frequencies, depend on the mesh. The four-phonon rates are sampled at random, so the lifetime and share of a mode that is scattered mostly that way can be far off.", "Tunnelling between branches is in the conductivity, and is left out of the shares of the heat and of the medians. Tunnelling isn't calculated again for any figure in grains, with one isotope or without four-phonon scattering.", "The grains' walls are taken to scatter every phonon.", "Wavevectors q are in the reciprocal axes of the conventional cell.", "The remaining notes are on the crystal's structure and ground state.", "The gap in r²SCAN is typically 20 to 30% too narrow, by our tests."], "structure": {"cell": {"a": 5.597}, "sites": [["Zn", "4e", 0.2436, 0.2436, 0.2436], ["Se", "3c", 0, 0.5, 0.5], ["S", "1a", 0, 0, 0]], "relaxed_in": "r²SCAN", "starting_structure": "an ordered model of a disordered alloy, made by putting other elements into a structure from the Materials Project or the Crystallography Open Database and relaxing it with the learned potential PET-OMat"}, "values": {"conductivity_W_per_m_K": 7.3, "isotopically_pure_conductivity_W_per_m_K": 7.4, "conductivity_in_100_nm_grains_W_per_m_K": 3.8, "lattice_thermal_diffusivity_mm2_per_s": 3.9, "isochoric_heat_capacity_MJ_per_m3_K": 1.86, "heat_carriers": {"median_free_path_nm": 97, "median_speed_km_per_s": 2.5, "median_lifetime_ps": 39, "percent_of_heat_capacity_that_carries_half_the_heat": 0.7}, "frequency_below_which_heat_is_carried_cm-1": {"50%": 38, "90%": 91}, "percent_of_heat_by_frequency_cm-1": {"0 to 20": 11, "20 to 40": 41, "40 to 60": 23, "60 to 80": 11, "80 to 100": 6, "100 to 120": 3, "120 to 140": 1, "over 140": 4}, "percent_of_heat_by_branch": {"1": 32, "2": 23, "3": 28, "4": 1, "5": 1, "6": 2, "7 to 24": 13}, "modes_that_carry_the_most_heat": [{"branch": 3, "at": "q = (1/11, 0, 0)", "equivalent_wavevectors": 6, "frequency_cm-1": 23, "speed_km_per_s": 4.3, "lifetime_ps": 200, "percent_of_heat": 10.6}, {"branch": 3, "at": "q = (1/11, 1/11, 0)", "equivalent_wavevectors": 12, "frequency_cm-1": 36, "speed_km_per_s": 4.6, "lifetime_ps": 70, "percent_of_heat": 7.1}, {"branch": 1, "at": "q = (2/11, 1/11, 0)", "equivalent_wavevectors": 24, "frequency_cm-1": 26, "speed_km_per_s": 2.6, "lifetime_ps": 88, "percent_of_heat": 4.6}, {"branch": 1, "at": "q = (1/11, 0, 0)", "equivalent_wavevectors": 6, "frequency_cm-1": 15, "speed_km_per_s": 2.8, "lifetime_ps": 170, "percent_of_heat": 3.7}, {"branch": 2, "at": "q = (1/11, 0, 0)", "equivalent_wavevectors": 6, "frequency_cm-1": 15, "speed_km_per_s": 2.8, "lifetime_ps": 170, "percent_of_heat": 3.7}, {"branch": 1, "at": "q = (1/11, 1/11, 0)", "equivalent_wavevectors": 12, "frequency_cm-1": 14, "speed_km_per_s": 1.9, "lifetime_ps": 210, "percent_of_heat": 3.5}, {"branch": 3, "at": "q = (2/11, 1/11, 0)", "equivalent_wavevectors": 24, "frequency_cm-1": 55, "speed_km_per_s": 4.3, "lifetime_ps": 24, "percent_of_heat": 3.2}, {"branch": 1, "at": "q = (2/11, 1/11, 1/11)", "equivalent_wavevectors": 24, "frequency_cm-1": 29, "speed_km_per_s": 2.4, "lifetime_ps": 63, "percent_of_heat": 2.5}], "heat_capacity_weighted_anharmonic_linewidth_percent_of_frequency": 3.4, "that_linewidth_without_four_phonon_scattering_percent": 2.0, "cubic_forces_at_classical_thermal_displacements_percent_of_harmonic": 28, "four_phonon_percent_of_heat_carrying_phonons_scattering": 25, "tunnelling_percent_of_conductivity": 4}, "ground_state": {"method": "r²SCAN", "program": "dft", "energy_above_hull_meV_per_atom": 7, "magnetic_order": "none"}, "notes_on_the_results": {"notes": ["The conductivity would be 37% higher without four-phonon scattering, and 1% lower in the relaxation-time approximation.", "Our own correction for the longest sound waves, which phono3py's mesh samples poorly, gives 13% of the conductivity.", "A separate calculation of its harmonic spectrum, by frozen waves, found no imaginary mode at its own wavevectors."]}, "run_times": {"this_property": ["Drawing of randomly displaced supercells: 1 s on 4 vCPUs (Intel Xeon).", "r²SCAN single point, 30 runs: from 9 s (40 atoms, 2×2×2 k-mesh) to 22 s (40 atoms, 18 k-points) on 16 vCPUs (AMD EPYC), summing to 6.1 min.", "r²SCAN single point, 52 runs: from 11 s (40 atoms, 4 k-points) to 46 s (32 atoms, 12 k-points) on 4 vCPUs, summing to 20 min.", "r²SCAN DFPT permittivity and Born charges with their ground state (8 atoms, 5×5×5 k-mesh, 5×5×5 k-mesh for the density and further k-points of its own for the field's response): 40 s on 4 vCPUs (Intel Xeon).", "phono3py and FourPhonon, phonon Boltzmann transport with three-phonon scattering and randomly sampled four-phonon processes, after a fit of force constants to given forces (8 atoms, 1,331 three-phonon q-points): 72 s on 16 vCPUs (Intel Xeon).", "Together these used 3.3 vCPU-hours."]}}